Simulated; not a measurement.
{"formula": "TiIr2Pt", "space_group": "P4/mmm", "property": "relaxed structure and formation energy", "method": {"name": "r²SCAN", "program": "dft", "known_error": "On alloys and other crystals with few anions or none in our tests, it missed measured formation enthalpies by 0.05 eV per atom and volumes by 1.5% on average. Its competing phases and elements may have used any of our builds. Put on one zero, their energies agreed within 0.13 meV per atom in nine of ten, but about one magnetic run in fifty ended in another state."}, "notes": ["A learned potential took the relaxation's first steps, and DFT finished it. No distortion of lower symmetry was looked for, except any that an order of spins or orbitals brings, so the crystal may be unstable against one.", "The values with spin–orbit coupling rest on a further run, with no atom moved. All the others leave it out.", "The hull is built from a list of measured and predicted phases of these elements, in the same method. Most of those were relaxed by a learned potential and then loosely by DFT, which in a few left the potential's cell as it was.", "In our tests the cohesive energies of 22 transition metals missed by 0.4 eV per atom on average, and a compound carries its elements' errors in proportion.", "The states at the Fermi level are averaged over about 0.1 eV.", "The formation energy is relative to ω-Ti (lower in r²SCAN than its usual form), fcc Ir and fcc Pt.", "Our list of phases has no other structure of this formula, so none was compared."], "values": {"formation_energy_eV_per_atom": -0.838, "energy_above_hull_meV_per_atom": 1, "cohesive_energy_eV_per_atom": 6.99, "band_gap_eV": 0.0, "states_at_fermi_level_per_eV_per_atom": 0.35, "unenhanced_sommerfeld_coefficient_mJ_per_K2_per_mol_of_atoms": 0.84, "density_g_per_cm3": 18.02, "volume_Å3_per_atom": 14.46, "magnetic_order": "none", "formation_energy_with_spin_orbit_eV_per_atom": -0.829, "band_gap_with_spin_orbit_eV": 0.0, "states_at_fermi_level_with_spin_orbit_per_eV_per_atom": 0.36, "dimensions_of_bonding": 3, "is_polar": false, "nearest_neighbours_Å": {"Ir–Pt": 2.73, "Ti–Ir": 2.73}, "neighbours": {"Ti": "8 Ir at 2.73 Å and 4 Pt at 2.75 Å [cuboctahedron]", "Ir": "4 Ti at 2.73 Å, 4 Pt at 2.73 Å and 4 Ir at 2.75 Å [cuboctahedron]", "Pt": "8 Ir at 2.73 Å and 4 Ti at 2.75 Å [cuboctahedron]"}, "shortest_distances_of_other_pairs_Å": {"Ti–Ti": 3.82, "Pt–Pt": 3.82}, "lowest_mixture_of_other_formulas": [{"formula": "Ti2Ir5Pt", "space_group": "Pbam", "share_of_atoms": 0.8, "formation_energy_eV_per_atom": -0.819, "structure_is_by_analogy": true}, {"formula": "TiPt3", "space_group": "P6_3/mmc", "share_of_atoms": 0.2, "formation_energy_eV_per_atom": -0.919, "structure_is_from": "the Materials Project"}], "energy_above_that_mixture_meV_per_atom": 1}, "structure": {"cell": {"a": 3.891, "c": 3.819}, "sites": [["Ti", "1a", 0, 0, 0], ["Ir", "2e", 0, 0.5, 0.5], ["Pt", "1c", 0.5, 0.5, 0]], "relaxed_in": "r²SCAN", "before_relaxation": {"source": "a calculated one from the Alexandria database", "space_group": "P4/mmm", "cell": {"a": 3.914, "c": 3.852}, "sites": [["Ti", "1a", 0, 0, 0], ["Ir", "2e", 0, 0.5, 0.5], ["Pt", "1c", 0.5, 0.5, 0]]}}, "notes_on_the_results": {"notes": ["No lower state came from starting with parallel spins."]}, "run_times": {"relaxation_and_ground_state": ["The learned potential PET-MAD, first guess at the structure, which DFT may not use (4 atoms): 11 s on 4 vCPUs (AMD EPYC).", "r²SCAN single point, 4 runs (4 atoms): from 4 s (588 k-points, light settings) to 6 s (150 k-points, spin-polarised) on 4 vCPUs (AMD EPYC), summing to 20 s.", "r²SCAN relaxation (4 atoms, 640 k-points, 5 steps): 13 s on 4 vCPUs (AMD EPYC).", "r²SCAN relaxation (4 atoms, 3,456 k-points, 4 steps): 11 s on 16 vCPUs (AMD EPYC).", "r²SCAN single point with band energies (4 atoms, 686 k-points, bands at 333 k-points): 11 s on 4 vCPUs (AMD EPYC).", "r²SCAN single point with density of states (4 atoms, 2,662 k-points): 13 s on 4 vCPUs (AMD EPYC).", "r²SCAN+SOC single point with density of states (4 atoms, 2,662 k-points): 17 s on 16 vCPUs (AMD EPYC).", "Together these used 12 vCPU-minutes."]}}